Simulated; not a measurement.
{"formula": "Pb(OH)At", "space_group": "Pnma", "property": "relaxed structure and formation energy", "method": {"name": "r²SCAN", "program": "dft", "known_error": "On compounds other than oxides and halides in our tests, it missed measured formation enthalpies by 0.06 eV per atom and volumes by 1.6% on average."}, "notes": ["A learned potential took the relaxation's first steps, and DFT finished it. No distortion of lower symmetry was looked for, except any that an order of spins or orbitals brings, so the crystal may be unstable against one.", "The values with spin–orbit coupling rest on a further run, with no atom moved. All the others leave it out. In our tests on four compounds of Pb, formation energies lay 0.12 eV per atom below measured enthalpies on average without the coupling, and 0.03 below with it.", "The hull is built from a list of measured and predicted phases of these elements, in the same method. Most of those were relaxed by a learned potential and then loosely by DFT, which in a few left the potential's cell as it was.", "The formation energy leaves out zero-point energy, which matters with so much hydrogen.", "Our list of phases has no other structure of this formula, so none was compared.", "Nearly all the compounds of At from which the hull is built are copies of like elements' compounds, so a missing competing phase is likelier than usual.", "Spin–orbit coupling, left out unless a result names it, is strong in At. In our r²SCAN tests it raised four astatides' formation energies by 0.2 eV per At atom, lowered KAtF₄'s by as much, and narrowed the astatides' gaps by up to 0.9 eV.", "Astatine has no stable isotope, so this crystal is radioactive.", "The gap in r²SCAN is typically 20 to 30% too narrow, by our tests.", "With spin–orbit coupling a gap in r²SCAN is usually too narrow, so it needn't be nearer the real one than the gap without."], "values": {"formation_energy_eV_per_atom": -0.97, "energy_above_hull_meV_per_atom": 0, "band_gap_eV": 2.55, "gap_is_direct": false, "least_direct_gap_eV": 2.65, "density_g_per_cm3": 7.75, "volume_Å3_per_atom": 23.26, "magnetic_order": "none", "formation_energy_with_spin_orbit_eV_per_atom": -0.859, "band_gap_with_spin_orbit_eV": 1.65, "least_direct_gap_with_spin_orbit_eV": 1.73, "dimensions_of_bonding": 3, "is_polar": false, "nearest_neighbours_Å": {"O–H": 0.97, "Pb–O": 2.37, "H–At": 3.16}, "neighbours": {"Pb": "3 O (1 at 2.37 and 2 at 2.51 Å) and 3 At (2 at 3.50 and 1 at 3.57 Å) [2 more At at 3.87 Å]", "O": "1 H at 0.97 Å and 3 Pb (1 at 2.37 and 2 at 2.51 Å)", "H": "1 O at 0.97 Å", "At": "2 H at 3.16 Å (86° apart) and 3 Pb (2 at 3.50 and 1 at 3.57 Å)"}, "shortest_distances_of_other_pairs_Å": {"Pb–Pb": 3.93}, "lowest_mixture_of_other_formulas": [{"formula": "Pb3O2At2", "space_group": "Pnma", "share_of_atoms": 0.438, "formation_energy_eV_per_atom": -1.013, "structure_is_by_analogy": true}, {"formula": "H2O", "space_group": "Cmc2_1", "share_of_atoms": 0.375, "formation_energy_eV_per_atom": -1.045, "structure_is_from": "the Materials Project"}, {"formula": "PbAt2", "space_group": "R-3m", "share_of_atoms": 0.188, "formation_energy_eV_per_atom": -0.602, "structure_is_by_analogy": true}], "energy_above_that_mixture_meV_per_atom": -22}, "structure": {"cell": {"a": 8.096, "b": 4.288, "c": 10.723}, "sites": [["Pb", "4c", 0.1743, 0.25, 0.0794], ["O", "4c", 0.3882, 0.25, 0.4677], ["H", "4c", 0.3185, 0.25, 0.3943], ["At", "4c", 0.4501, 0.25, 0.8199]], "relaxed_in": "r²SCAN", "before_relaxation": {"source": "a guess, made by putting other elements into another crystal's structure, with its cell estimated from like compounds, by learned potentials and a fit to DFT's volumes", "space_group": "Pnma", "cell": {"a": 8.115, "b": 4.327, "c": 10.852}, "sites": [["Pb", "4c", 0.1729, 0.25, 0.0746], ["O", "4c", 0.3859, 0.25, 0.4665], ["H", "4c", 0.3189, 0.25, 0.3926], ["At", "4c", 0.458, 0.25, 0.8195]]}}, "notes_on_the_results": {"notes": ["Through its 3 O, Pb shares edges with 2 Pb, and corners with 2 Pb (Pb–O–Pb 118°). That count leaves out At.", "The formation energy is relative to fcc Pb, O₂ molecules, H₂ molecules and solid At₂ (a calculated form, as the solid has never been made).", "The relaxed crystal is itself among the listed phases, one built by analogy with a form of PbOHI.", "No moments survive from a start with parallel spins.", "The band gap is indirect, from Γ to a point near k = (0.33, 0, 0). At their nearest, the two edges' k-points lie 0.26 Å⁻¹ apart. The least direct gap lies at a point near k = (0.25, 0, 0). Here k is in the reciprocal axes of the conventional cell."]}, "run_times": {"relaxation_and_ground_state": ["The learned potential PET-MAD, first guess at the structure, which DFT may not use (16 atoms): 7 s on 4 vCPUs (AMD EPYC).", "r²SCAN single point, 2 runs (16 atoms): 10 s (16 k-points) and 50 s (36 k-points, spin-polarised) on 4 vCPUs (Intel Xeon).", "r²SCAN relaxation, 2 runs (16 atoms): 15 s (120 k-points, 2 steps) and 86 s (36 k-points, 21 steps) on 16 vCPUs (Intel Xeon).", "r²SCAN single point with band energies (16 atoms, 36 k-points, bands at 67 k-points): 12 s on 16 vCPUs (Intel Xeon).", "r²SCAN single point with band energies (16 atoms, 36 k-points, bands at 12 k-points): 27 s on 4 vCPUs (Intel Xeon).", "r²SCAN+SOC single point with band energies, 2 runs (16 atoms, 16 k-points): 61 s (bands at 15 k-points) and 10 min (with a search for the band edges over many further k-points) on 16 vCPUs (Intel Xeon).", "Together these used 3.5 vCPU-hours."]}}